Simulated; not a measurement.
{"title": "On bare monoclinic HfO₂(-111), Htfac hands one tfac to one Hf atom, while the rest of it bonds to an O atom", "sort": "barrier of a ligand's transfer to an oxide", "process": "A model of a step in thermal atomic layer etching. Materials and reagents are varied systematically, so this pair needn't be a known or workable etch.", "equation": "O* + Htfac → O–H* + tfac*", "notation": "A star marks what is bound to the surface. Each gas is the one written molecule, though some would condense or form dimers, as those of Al and Ga do strongly. tfac is trifluoroacetylacetonate.", "surface": "bare monoclinic HfO₂(-111). The reacting atom is one of the top Hf atoms, chosen for its low coordination. It starts with 6 O as neighbours. Only paths that hand the ligand to that atom were searched.", "series": [{"series": "On oxides, Htfac hands one tfac to a metal atom, while the rest of it bonds to an O atom", "what_changes": "the surface", "here": "bare monoclinic HfO₂(-111)"}, {"series": "On bare monoclinic HfO₂(-111), HL hands one L to one Hf atom, while the rest of it bonds to an O atom", "what_changes": "the ligand L", "here": "tfac"}], "method": {"slab": "The slab was cut from the bulk crystal, with 3 trilayers, of which the lowest is held. Its back is bare and relaxed. For this record DFT relaxed all but the 36 held atoms of the slab's 108 (Hf₃₆O₇₂), in a periodic cell of 11.87 by 12.09 Å at 114° (1.31 nm²) that is 27.5 Å high.", "dft": "Plane-wave PAW DFT, with a cutoff of 570 eV (around which the plane waves fade out), the Γ point alone, Gaussian smearing of 0.02 eV and a dipole correction. Each gas is one molecule in a box, at the same cutoff. Structures were converged on r²SCAN+rVV10's own forces, to 0.03 eV/Å unless a doubt says otherwise, by our optimiser, in which a learned potential only chooses the next point. Each energy is then a single point with a search for lower electronic states, magnetic ones included. The values in HSE06-D3(BJ), rev-vdW-DF2, RPBE and ωB97M-V are such single points on r²SCAN+rVV10's structures, and not those methods' own minima or saddles. RPBE has no dispersion term, so can put a state that dispersion binds, as it does a large adsorbed molecule, far too high.", "search": "Paths were searched with the potential PET-MAD (PET-MAD-S 1.6, learned from r²SCAN without spin), with D3(BJ) added. From 16 choices of reacting atoms it relaxed 224 poses with the bonds half made, tried to climb from 32 of them to saddles, and drove the bonds from 20 other starts, and found 21 paths, repeats included. The choices were of these sorts: H goes to a bridging O of the same Hf atom; H goes to a bridging O that isn't bonded to that Hf atom. One of the lowest paths was then tried in DFT. A lower path, or another reaction altogether, may exist. Any barrier between the gas and the path's start wasn't searched for in DFT."}, "known_errors": ["This sort of step hasn't been checked against measurements on surfaces.", "A search with twice the effort and another seed led DFT to a highest saddle or a product over 0.1 eV lower in 8 of 28 repeated cases (by up to 1.19 eV), and to another sort of outcome in 3. On bare oxides alone, it found a lower one in 4 of 7. A finer k-mesh changed 14 cases' energies by 0.003 eV on average (0.4% of their mean size), and by at most 0.01.", "Molecules and crystals passed our check of the changes between like cases, against measured or tabulated enthalpies, which include the vibrations that these energies lack. r²SCAN+rVV10's mean errors, with their shares of the enthalpies' mean size, were 0.17 eV (5%) for 19 sublimations of halides, 0.10 eV (9%) for 13 gaseous dimers and adducts, 0.31 eV (33%) for 9 gas reactions that each exchange two to four F for Cl (half of it from InF₃ alone) and 0.33 eV (35%) for 4 reactions that form gaseous acetylacetonates. In the first two groups its values mostly lie above the enthalpies. On r²SCAN+rVV10's structures the four shares were 4, 8, 50 and 52% in HSE06-D3(BJ); 11, 10, 39 and 46% in rev-vdW-DF2; 43, 42, 41 and 53% in RPBE; 4, 5, 35 and 24% in ωB97M-V.", "Energies are electronic ones, extrapolated to no smearing, with no zero-point, thermal or entropy terms and no spin–orbit coupling. They hold for this slab and coverage, and the slab's size wasn't varied for this case."], "reacting_bonds": {"site_and_mechanism": "H goes to a bridging O of the same Hf atom", "bonds_to_form": ["O110–Hf99", "H109–O106"], "bonds_to_break": ["H109–O119"], "bonds_free_to_break_or_stay": ["O106–Hf99"]}, "outcome": "No barrier was found along this path. DFT followed it downhill to the reacted state. It starts 0.27 eV below the reactants apart, with the gas's nearest atom 2.5 Å from one of the surface's. The gas can also stay whole, as the adsorbed complex, and the barrier from that is unknown.", "values": [{"quantity": "barrier from the path's start to its end", "definition": "No saddle was found, in r²SCAN+rVV10. The other methods didn't test that.", "eV": {"r²SCAN+rVV10": 0.0}}, {"quantity": "adsorption energy", "definition": "The energy of the adsorbed complex less that of the reactants apart. It's negative where the gas binds, before it reacts. Only places near the reacting sites were searched.", "eV": {"r²SCAN+rVV10": -1.54, "HSE06-D3(BJ)": -1.45, "rev-vdW-DF2": -1.19, "RPBE": 0.28, "ωB97M-V": -1.62}, "agreement": "The slab's 4 methods with dispersion agree on the sign, and span 0.43 eV, or 28% of r²SCAN+rVV10's value. RPBE, without dispersion, has the opposite sign to r²SCAN+rVV10."}, {"quantity": "reaction energy", "definition": "The energy of the path's end less that of the reactants apart. It's negative where the step releases energy. The product is the minimum in which this path ends, and may not be the lowest.", "eV": {"r²SCAN+rVV10": -2.65, "HSE06-D3(BJ)": -2.59, "rev-vdW-DF2": -2.12, "RPBE": -0.46, "ωB97M-V": -2.82}, "agreement": "The slab's 4 methods with dispersion agree on the sign, and span 0.70 eV, or 26% of r²SCAN+rVV10's value. RPBE, without dispersion, has the same sign as r²SCAN+rVV10."}, {"quantity": "reaction energy once the surface has settled", "definition": "The same equation's energy, with the surface after in the lowest form that a separate search found for the ligand on that atom. It was relaxed by DFT, at a cutoff of 570 eV throughout, and no path to it was calculated. This record's doubts don't cover that form. The surface's own O may have changed sites or bonds in it.", "eV": {"r²SCAN+rVV10": -3.02, "rev-vdW-DF2": -2.48, "RPBE": -0.81, "HSE06-D3(BJ)": -2.91, "ωB97M-V": -3.19}, "agreement": "The slab's 4 methods with dispersion agree on the sign, and span 0.71 eV, or 24% of r²SCAN+rVV10's value. RPBE, without dispersion, has the same sign as r²SCAN+rVV10."}], "states": {"about": "All of these are r²SCAN+rVV10's, unless a key names another method. An atom's number is its place in the cell, and a bonded neighbour is any atom within about 1.3 times the sum of the covalent radii, which at a saddle can be a mere contact. Energies count from the surface before the step, with any arriving gas far away. Stiff vibrations are the harmonic ones above 1300 cm⁻¹, of the atoms around the reacting bonds alone. A slab's gap and edges are those of the whole thin slab at its k-points, surface states and underside included, so they aren't the material's own. Where a molecule has no bound empty level, its LUMO is a state of its box. The dipole is the whole cell's, and is positive where its positive end is on top.", "in_order": [{"state": "the surface before the step", "is": "a minimum", "lengths_Å": {"O106–Hf99": 1.97}, "bonded_neighbours_Å": {"Hf99": "O106 1.97, O75 1.99, O96 2.11, O78 2.24, O102 2.26, O105 2.26", "O106": "Hf82 1.97, Hf99 1.97"}, "bader_charges_e": {"Hf99": 2.69, "O106": -1.25}, "gap_eV": {"r²SCAN+rVV10": 4.56, "HSE06-D3(BJ)": 5.67}, "band_edges_from_the_vacuum_eV": {"r²SCAN+rVV10": {"highest_filled": -6.86, "lowest_empty": -2.3}, "HSE06-D3(BJ)": {"highest_filled": -7.54, "lowest_empty": -1.87}}, "dipole_e_Å": 0.0}, {"state": "the arriving gas", "is": "a molecule of C₅H₅O₂F₃", "lengths_Å": {"H109–O119": 1.02}, "stiff_vibrations_per_cm": [1361, 1567, 1639, 2763], "bonded_neighbours_Å": {"H109": "O119 1.02", "O110": "C111 1.24", "O119": "H109 1.02, C117 1.31"}, "bader_charges_e": {"H109": 0.65, "O110": -1.16, "O119": -1.19}, "homo_lumo_gap_eV": {"r²SCAN+rVV10": 3.8, "HSE06-D3(BJ)": 4.66}}, {"state": "the adsorbed complex", "is": "a minimum off the path, the lowest that was found with the gas whole, which may lie at another site", "energy_eV": -1.54, "lengths_Å": {"H109–O119": 1.02, "O110–Hf91": 2.33, "O119–Hf89": 2.55}, "stiff_vibrations_per_cm": [1302, 1525, 1574, 2818], "bonded_neighbours_Å": {"Hf89": "O94 2.06, O78 2.10, O80 2.11, O68 2.11, O102 2.13, O87 2.14, O119 2.55", "Hf91": "O70 2.05, O103 2.10, O87 2.11, O94 2.16, O79 2.21, O101 2.25, O110 2.33", "H109": "O119 1.02", "O110": "C111 1.26, Hf91 2.33", "O119": "H109 1.02, C117 1.33, Hf89 2.55"}, "bader_charges_e": {"Hf89": 2.7, "Hf91": 2.73, "H109": 0.66, "O110": -1.23, "O119": -1.22, "sum over the atoms from the gas": 0.01}, "gap_eV": {"r²SCAN+rVV10": 2.29, "HSE06-D3(BJ)": 3.34}, "dipole_e_Å": 0.55, "other_bonds_since_the_reactants": "Hf89–O119 and Hf91–O110 formed"}, {"state": "the path's start", "is": "no minimum, but the point from which DFT's free relaxation began, as the potential's search placed it", "energy_eV": -0.27, "lengths_Å": {"O110–Hf99": 4.08, "H109–O106": 2.46, "H109–O119": 1.0, "O106–Hf99": 1.97}}, {"state": "the path's end", "is": "a minimum", "energy_eV": -2.65, "lengths_Å": {"O110–Hf99": 2.22, "H109–O106": 0.96, "H109–O119": 2.78, "O106–Hf99": 2.16}, "stiff_vibrations_per_cm": [1457, 1592, 3851], "bonded_neighbours_Å": {"Hf99": "O96 2.04, O75 2.07, O106 2.16, O78 2.17, O110 2.22, O105 2.23, O102 2.28", "O106": "H109 0.96, Hf82 2.08, Hf99 2.16", "H109": "O106 0.96", "O110": "C111 1.26, Hf99 2.22", "O119": "C117 1.27, Hf88 2.17"}, "bader_charges_e": {"Hf99": 2.76, "O106": -1.29, "H109": 0.61, "O110": -1.26, "O119": -1.27, "sum over the atoms from the gas": -0.15}, "gap_eV": {"r²SCAN+rVV10": 3.31, "HSE06-D3(BJ)": 4.38}, "dipole_e_Å": 0.21, "other_bonds_since_the_reactants": "Hf88–O119 formed"}]}, "structures": {"about": "Positions in Å of the reacting groups and the atoms that hold them, with the vacuum along +z. The minima and saddles are r²SCAN+rVV10's. The slab is periodic in its plane, so two bonded atoms may be printed a cell apart.", "the path's start": "O75 -0.27 2.71 12.29; O78 -3.05 3.57 12.62; Hf82 1.41 1.78 13.35; Hf88 2.00 5.68 13.34; O96 0.09 5.15 13.83; Hf99 -1.19 3.46 13.88; O102 -2.40 1.60 14.22; O105 -2.34 5.36 14.33; O106 0.34 2.61 14.79; H109 0.48 3.21 17.17; O110 -0.76 2.15 17.72; C111 -0.60 2.27 18.93; C112 -1.51 1.46 19.88; F113 -2.42 2.27 20.46; F114 -2.17 0.50 19.23; F115 -0.80 0.88 20.87; C116 0.35 3.12 19.55; C117 1.18 3.91 18.79; C118 2.17 4.86 19.36; O119 1.15 3.89 17.47; H120 0.43 3.17 20.63; H121 3.14 4.72 18.88; H122 1.85 5.89 19.15; H123 2.26 4.73 20.43", "the path's end": "O75 -0.28 2.56 12.36; O78 -3.00 3.54 12.64; Hf82 1.51 1.69 13.20; Hf88 1.99 5.65 13.47; O96 -0.02 5.09 13.54; Hf99 -1.25 3.51 13.92; O102 -2.39 1.57 14.25; O105 -2.39 5.40 14.25; O106 0.49 2.56 14.78; H109 0.80 2.96 15.59; O110 -1.04 4.07 16.06; C111 -1.27 5.21 16.52; C112 -2.65 5.38 17.20; F113 -3.16 6.60 17.03; F114 -3.53 4.48 16.76; F115 -2.51 5.18 18.53; C116 -0.43 6.32 16.61; C117 0.96 6.42 16.33; C118 1.68 7.60 16.90; O119 1.64 5.62 15.61; H120 -0.83 7.16 17.17; H121 2.75 7.46 16.83; H122 1.39 8.49 16.31; H123 1.38 7.79 17.93"}, "run_times": ["search for a molecule's low forms with the learned potential OrbMol-v2 (15 atoms): 101 s on 8 vCPUs (AMD EPYC).", "search for the step's paths with the learned potential PET-MAD and D3(BJ) (123 atoms): 4,471 s on 16 vCPUs (Intel Xeon).", "r²SCAN+rVV10 relaxation, with the learned potential PET-MAD choosing the steps, 7 runs (108 to 123 atoms): 40 to 425 s each on 16 vCPUs (AMD EPYC, Intel Xeon).", "r²SCAN+rVV10 single point, with a search for lower electronic states, 9 runs (108 to 123 atoms): 88 to 365 s each on 16 vCPUs (AMD EPYC, Intel Xeon).", "r²SCAN+rVV10 relaxation of a molecule in the DFT code, with the learned potential PET-MAD choosing the steps (15 atoms): 207 s on 8 vCPUs (Intel Xeon).", "r²SCAN+rVV10 single point of a molecule in the DFT code, with a search for lower electronic states (15 atoms): 65 s on 8 vCPUs (AMD EPYC).", "r²SCAN+rVV10 search for saddles and their ends in the DFT code, with the learned potential PET-MAD choosing the steps (123 atoms): 765 s on 16 vCPUs (Intel Xeon).", "rev-vdW-DF2 single point of a molecule in the DFT code, with a search for lower electronic states (15 atoms): 43 s on 8 vCPUs (Intel Xeon).", "RPBE single point of a molecule in the DFT code, with a search for lower electronic states (15 atoms): 17 s on 8 vCPUs (AMD EPYC).", "HSE06-D3(BJ) single point of a molecule in the DFT code, with a search for lower electronic states, 2 runs (15 atoms): 9 to 19 s each on one H200.", "ωB97M-V single point of a molecule in the DFT code, with a search for lower electronic states, 2 runs (15 atoms): 18 to 22 s each on one H200.", "rev-vdW-DF2 single point, with a search for lower electronic states, 2 runs (108 to 123 atoms): 42 to 64 s each on 16 vCPUs (AMD EPYC).", "RPBE single point, with a search for lower electronic states, 2 runs (108 to 123 atoms): 43 to 54 s each on 16 vCPUs (AMD EPYC).", "HSE06-D3(BJ) single point, with a search for lower electronic states (108 atoms): 19 s on one H200.", "ωB97M-V single point, with a search for lower electronic states (108 atoms): 45 s on one H200.", "rev-vdW-DF2 single points on 2 structures in the DFT code, with a search for lower electronic states (123 atoms): 249 s on 16 vCPUs (Intel Xeon).", "RPBE single points on 2 structures in the DFT code, with a search for lower electronic states (123 atoms): 242 s on 16 vCPUs (Intel Xeon).", "HSE06-D3(BJ) single points on 2 structures in the DFT code, with a search for lower electronic states (123 atoms): 2,333 s on 16 vCPUs (Intel Xeon).", "ωB97M-V single points on 2 structures in the DFT code, with a search for lower electronic states (123 atoms): 9,767 s on 16 vCPUs (Intel Xeon).", "r²SCAN+rVV10 force constants by finite differences in the DFT code, 3 runs (108 to 123 atoms): 866 to 2,572 s each on 16 vCPUs (AMD EPYC, Intel Xeon).", "r²SCAN+rVV10 force constants by finite differences in the DFT code (15 atoms): 349 s on 8 vCPUs (Intel Xeon).", "search for low forms with the learned potential PET-MAD and D3(BJ), 3 runs (111 to 123 atoms): 1,088 to 2,243 s each on 16 vCPUs (AMD EPYC, Intel Xeon).", "search for low forms with the learned potential PET-MAD and D3(BJ), 2 runs (108 to 111 atoms): 1,807 to 2,414 s each on 32 vCPUs (AMD EPYC).", "HSE06-D3(BJ) single point, with a search for lower electronic states (123 atoms): 38 s on one H100.", "ωB97M-V single point, with a search for lower electronic states (123 atoms): 68 s on one H100.", "r²SCAN+rVV10 relaxation of a molecule in the DFT code, with the learned potential OrbMol-v2 choosing the steps (15 atoms): 47 s on 16 vCPUs (AMD EPYC).", "r²SCAN+rVV10 single point of a molecule in the DFT code, with a search for lower electronic states (15 atoms): 43 s on 16 vCPUs (AMD EPYC).", "rev-vdW-DF2 single point of a molecule in the DFT code, with a search for lower electronic states (15 atoms): 20 s on 16 vCPUs (AMD EPYC).", "RPBE single point of a molecule in the DFT code, with a search for lower electronic states (15 atoms): 10 s on 16 vCPUs (AMD EPYC)."]}